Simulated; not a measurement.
{"material": "amorphous SiO₂/largely crystalline HfO₂ with an oxide layer of 50% Be and 50% In", "family": "dipole layers between amorphous silica and largely crystalline hafnia", "design": {"dopant": "Be", "codopant": "In", "share": 50}, "added_cations_1e14_per_cm2": {"Be": 3.63, "In": 3.63}, "method": "Learned potentials made this structure. NEP89 quenched the two films, and PET-MAD relaxed them, and then, with every mass set to 25 u, melted the middle of the stack at 5000 K, held it at 3200 K for 4.5 ps, cooled it to 1400 K in 9 ps and then to 100 K, and relaxed it. r²SCAN at 500 eV (PAW, Γ point, dipole correction) then relaxed it for up to 12 steps, towards 0.12 eV/Å. Atoms tagged 0 stayed where the potentials put them, and those tagged 2 moved as one body. The undoped stacks' and crystalline oxides' values were calculated beforehand in the DFT code, with the same PAW files. A threshold shift is the vacuum step of a blank, which is the same stack with a layer of HfO₂, less this stack's.", "check_against_measurements": "This method missed its check: for six elements, differences between mean shifts were 0.32 V off, where 0.25 was allowed and predicting no change gives 0.44. That supports a large change's direction, and not its size. The other quantities are unchecked. No measured shift was compared for Be. No measured shift was compared for In.", "limits": "There is no silicon channel, gate metal or fixed charge, and the layer was put at the interface by hand. The potentials have no explicit long-range electrostatics. PET-MAD's energies favour large dipoles more than r²SCAN's do, so it probably exaggerates differences between layers. The slab's free faces can set its gap. The melt's height is fixed by an assumed volume for each oxide, which the added thickness mostly repeats.", "note": "This is one small glass. Its step scatters from glass to glass by 0.6 to 1.2 V, depending on the layer, so only the mean of many is a prediction. A state's shares are as the DFT code divides it among the atoms, and another division would give other shares.", "zero_of_the_shifts": "The blank only adds HfO₂ to HfO₂, which should shift nothing, yet its vacuum step lies 0.26 ± 0.05 V from that of the stack with no layer, for an unknown cause. So the zero of these shifts is unsure by about that much, and those from the blank were mostly more negative than the measured ones. This layer's mean shift is negative from the blank and positive from the stack with no layer, so the calculation doesn't show which way it moves a threshold.", "threshold_shift_of_all_cells_V": {"mean": -0.078, "standard_error": 0.077, "cells": 125, "mean_from_the_stack_with_no_layer": 0.182}, "r2SCAN": {"vacuum_step_hafnia_less_silica_eV": -1.213, "slab_gap_eV": 3.103, "highest_filled_state_shares": {"O": 0.94, "Si": 0.0, "Hf": 0.04, "In": 0.02, "Be": 0.0}, "lowest_empty_state_shares": {"O": 0.5, "Si": 0.02, "Hf": 0.03, "In": 0.43, "Be": 0.02}, "threshold_shift_V": -0.209, "largest_force_left_eV_per_angstrom": 0.115, "dopants": {"Be": {"effective_coordination_number": 2.96, "oxygen_bond_angstrom": 1.535, "share_of_its_oxygens_on_Si": 0.27, "share_of_its_oxygens_on_Hf": 0.45}, "In": {"effective_coordination_number": 3.96, "oxygen_bond_angstrom": 2.066, "share_of_its_oxygens_on_Si": 0.36, "share_of_its_oxygens_on_Hf": 0.43}}, "Si_O_Si_bridges": 45, "oxygens_on_one_Si": 6, "O_O_bonds": 0}, "structure_from_the_learned_potentials": {"cell_angstrom": [10.5, 10.5, 28.0], "elements": "O O Si O O O O O O Si Si O Si Si Si O O O Si O O O Si O O O Si Si O O Si O O O Si O Si O O Si O O O O O Si O Si O Si Si O O Si Si Si O O O O O Si O O O O Si Si O O O O Hf Hf O Hf O O Hf O Hf O O Hf Hf O Hf O Hf O O O O O O Hf O O O O O Hf O Hf O O Hf Hf O O Hf O O O O O O O O O Hf O O O O Hf O O Hf Hf Hf O O Hf O Hf Hf O O O O O Hf O In In O O O Be Be O Be O O In O Be In O O O", "tags": "100001000111110101000100000111101001000111011101100111001001000100101010111212121111222121222211111122111121212122212122121122121111222222221122111111111111111111", "positions_angstrom": [[5.171, 4.435, 9.953], [2.27, 1.735, 8.196], [4.449, 5.534, 5.998], [8.019, 7.15, 5.006], [8.524, 3.012, 6.23], [10.048, 5.3, 10.155], [5.318, 6.712, 5.258], [0.569, 9.319, 8.446], [6.514, 10.289, 7.496], [2.776, 0.723, 9.406], [1.023, 7.1, 12.179], [5.859, 8.539, 9.535], [8.446, 7.218, 12.715], [0.891, 1.775, 11.518], [6.81, 8.898, 8.314], [5.264, 9.366, 11.871], [5.598, 1.404, 5.633], [8.331, 9.06, 8.932], [6.651, 0.181, 5.898], [6.735, 7.722, 7.204], [9.37, 0.597, 7.65], [0.299, 1.085, 12.85], [8.494, 4.187, 7.343], [1.124, 5.967, 8.121], [9.398, 8.479, 6.697], [2.342, 7.92, 6.975], [1.857, 1.486, 6.608], [9.509, 3.791, 9.974], [4.068, 0.892, 10.367], [7.484, 7.798, 11.522], [7.75, 4.251, 12.244], [7.057, 4.287, 8.043], [3.716, 4.75, 12.22], [2.818, 5.676, 5.904], [5.484, 4.293, 8.388], [1.193, 5.485, 12.568], [4.62, 2.615, 6.131], [8.17, 0.663, 5.461], [8.886, 5.684, 6.927], [5.948, 8.117, 11.094], [2.163, 7.933, 12.865], [5.118, 6.743, 11.286], [1.88, 10.378, 6.376], [1.542, 0.73, 10.484], [8.141, 3.112, 13.369], [1.022, 5.815, 9.7], [4.791, 5.529, 7.594], [2.201, 4.446, 11.829], [3.118, 0.058, 12.79], [1.972, 9.331, 7.61], [1.638, 6.504, 6.655], [8.07, 3.777, 10.732], [8.541, 0.178, 13.968], [5.04, 5.138, 11.404], [9.27, 1.555, 6.326], [6.573, 7.714, 5.584], [1.254, 7.164, 10.542], [0.367, 1.914, 6.049], [4.869, 4.063, 5.399], [5.385, 1.434, 12.455], [4.868, 2.918, 7.732], [9.285, 6.987, 6.044], [3.149, 9.836, 8.602], [6.182, 4.527, 12.365], [9.59, 3.572, 8.371], [6.321, 9.27, 5.111], [4.428, 0.29, 11.857], [9.541, 9.507, 7.953], [10.308, 2.618, 10.7], [3.066, 2.214, 5.811], [2.049, 4.65, 10.212], [0.346, 6.641, 5.653], [4.917, 4.336, 18.945], [8.511, 4.412, 18.86], [8.128, 8.362, 17.098], [3.189, 0.786, 21.457], [6.731, 0.491, 19.3], [8.439, 9.877, 20.978], [4.967, 9.648, 18.858], [6.688, 7.472, 22.991], [10.272, 1.814, 17.476], [6.742, 3.236, 19.018], [8.513, 5.577, 12.723], [6.682, 1.771, 17.559], [10.188, 6.033, 21.468], [3.185, 4.659, 22.942], [8.442, 3.368, 22.564], [3.188, 0.51, 19.286], [4.94, 8.62, 22.562], [10.387, 8.012, 15.713], [1.44, 7.149, 21.176], [4.937, 1.904, 21.171], [4.939, 7.151, 21.173], [3.187, 9.91, 22.925], [5.046, 3.242, 17.144], [8.409, 9.669, 18.824], [1.484, 0.575, 17.332], [4.932, 8.168, 17.307], [10.209, 0.519, 19.253], [10.2, 5.759, 19.33], [10.187, 7.471, 22.991], [3.189, 6.032, 21.468], [3.221, 3.252, 19.014], [1.411, 4.385, 18.846], [10.373, 1.66, 15.336], [10.157, 3.227, 19.066], [6.688, 6.036, 21.465], [3.186, 1.867, 17.428], [10.193, 2.219, 22.985], [4.98, 0.613, 17.428], [8.439, 8.623, 22.563], [8.556, 5.855, 17.374], [8.444, 4.628, 20.985], [1.443, 1.903, 21.166], [1.434, 9.875, 20.978], [6.638, 5.778, 19.225], [6.691, 9.915, 22.934], [1.831, 8.455, 17.156], [4.944, 9.876, 20.979], [10.194, 4.661, 22.942], [1.51, 9.747, 18.847], [3.189, 2.216, 22.991], [6.705, 8.452, 19.085], [6.491, 5.274, 15.786], [4.934, 4.625, 20.986], [4.938, 3.368, 22.566], [3.219, 8.489, 19.244], [6.689, 4.662, 22.936], [3.205, 7.096, 17.825], [6.642, 6.989, 17.578], [10.219, 7.026, 17.52], [3.191, 5.76, 19.377], [8.437, 7.152, 21.174], [10.191, 0.784, 21.458], [6.689, 2.222, 22.987], [1.439, 8.619, 22.562], [6.689, 0.786, 21.459], [3.191, 7.469, 22.994], [10.188, 9.913, 22.933], [8.44, 1.903, 21.171], [10.201, 8.524, 18.821], [1.403, 3.082, 17.291], [1.442, 3.368, 22.564], [1.439, 4.624, 20.983], [6.858, 1.294, 13.703], [7.867, 3.881, 15.327], [6.763, 2.074, 15.541], [1.711, 9.716, 14.703], [1.451, 5.905, 17.419], [9.779, 1.11, 14.043], [2.378, 9.304, 13.385], [3.301, 2.065, 15.487], [5.276, 4.586, 16.374], [8.436, 0.53, 17.302], [4.685, 5.666, 17.339], [1.868, 1.262, 14.427], [1.929, 2.875, 12.188], [1.216, 8.794, 15.763], [8.695, 9.093, 15.245], [8.572, 3.167, 17.133], [7.81, 7.697, 14.095], [10.01, 7.633, 12.508]]}, "structure_after_r2SCAN": {"cell_angstrom": [10.5, 10.5, 28.0], "elements": "O O Si O O O O O O Si Si O Si Si Si O O O Si O O O Si O O O Si Si O O Si O O O Si O Si O O Si O O O O O Si O Si O Si Si O O Si Si Si O O O O O Si O O O O Si Si O O O O Hf Hf O Hf O O Hf O Hf O O Hf Hf O Hf O Hf O O O O O O Hf O O O O O Hf O Hf O O Hf Hf O O Hf O O O O O O O O O Hf O O O O Hf O O Hf Hf Hf O O Hf O Hf Hf O O O O O Hf O In In O O O Be Be O Be O O In O Be In O O O", "tags": "100001000111110101000100000111101001000111011101100111001001000100101010111212121111222121222211111122111121212122212122121122121111222222221122111111111111111111", "positions_angstrom": [[5.219, 4.453, 9.965], [2.27, 1.735, 8.196], [4.449, 5.534, 5.998], [8.019, 7.15, 5.006], [8.524, 3.012, 6.23], [10.185, 5.257, 10.196], [5.318, 6.712, 5.258], [0.569, 9.319, 8.446], [6.514, 10.289, 7.496], [2.872, 0.751, 9.403], [1.128, 7.341, 12.082], [5.85, 8.554, 9.524], [8.551, 7.338, 12.644], [1.014, 1.871, 11.563], [6.81, 8.898, 8.314], [5.314, 9.405, 11.863], [5.598, 1.404, 5.633], [8.33, 9.058, 8.928], [6.651, 0.181, 5.898], [6.735, 7.722, 7.204], [9.37, 0.597, 7.65], [0.532, 1.151, 12.916], [8.494, 4.187, 7.343], [1.124, 5.967, 8.121], [9.398, 8.479, 6.697], [2.342, 7.92, 6.975], [1.857, 1.486, 6.608], [9.588, 3.778, 9.974], [4.225, 0.932, 10.298], [7.534, 7.866, 11.483], [7.885, 4.363, 12.218], [7.057, 4.287, 8.043], [3.844, 4.785, 12.272], [2.818, 5.676, 5.904], [5.484, 4.293, 8.388], [1.386, 5.758, 12.561], [4.62, 2.615, 6.131], [8.17, 0.663, 5.461], [8.886, 5.684, 6.927], [5.984, 8.161, 11.086], [2.229, 8.298, 12.654], [5.17, 6.782, 11.287], [1.88, 10.378, 6.376], [1.716, 0.832, 10.552], [8.346, 3.263, 13.344], [1.097, 5.874, 9.701], [4.791, 5.529, 7.594], [2.313, 4.625, 11.852], [3.38, 0.341, 12.813], [1.972, 9.331, 7.61], [1.638, 6.504, 6.655], [8.148, 3.835, 10.717], [8.806, 0.38, 14.116], [5.14, 5.177, 11.413], [9.27, 1.555, 6.326], [6.573, 7.714, 5.584], [1.262, 7.286, 10.443], [0.367, 1.914, 6.049], [4.869, 4.063, 5.399], [5.786, 1.448, 12.311], [4.868, 2.918, 7.732], [9.285, 6.987, 6.044], [3.149, 9.836, 8.602], [6.317, 4.626, 12.366], [9.59, 3.572, 8.371], [6.321, 9.27, 5.111], [4.658, 0.414, 11.809], [9.541, 9.507, 7.953], [10.363, 2.584, 10.698], [3.066, 2.214, 5.811], [2.222, 4.822, 10.232], [0.346, 6.641, 5.653], [5.354, 4.663, 18.988], [8.939, 4.745, 18.892], [8.483, 8.769, 17.076], [3.64, 1.096, 21.503], [7.139, 0.802, 19.352], [8.889, 10.188, 21.024], [5.396, 9.969, 18.906], [7.138, 7.783, 23.038], [10.695, 2.13, 17.524], [7.189, 3.56, 19.048], [8.656, 5.705, 12.641], [7.107, 2.083, 17.615], [10.639, 6.344, 21.514], [3.635, 4.969, 22.988], [8.892, 3.679, 22.611], [3.615, 0.828, 19.314], [5.39, 8.93, 22.608], [10.787, 8.156, 15.7], [1.89, 7.46, 21.222], [5.388, 2.214, 21.218], [5.39, 7.462, 21.22], [3.637, 10.22, 22.971], [5.457, 3.564, 17.18], [8.832, 9.998, 18.862], [1.91, 0.874, 17.348], [5.354, 8.508, 17.37], [10.684, 0.837, 19.304], [10.663, 6.071, 19.375], [10.638, 7.782, 23.037], [3.639, 6.343, 21.514], [3.665, 3.565, 19.063], [1.861, 4.674, 18.897], [10.735, 1.916, 15.364], [10.582, 3.547, 19.099], [7.138, 6.346, 21.512], [3.623, 2.181, 17.45], [10.643, 2.529, 23.031], [5.411, 0.926, 17.478], [8.889, 8.933, 22.609], [8.985, 6.251, 17.472], [8.894, 4.938, 21.032], [1.893, 2.213, 21.212], [1.885, 10.185, 21.024], [7.071, 6.097, 19.277], [7.142, 10.225, 22.98], [2.184, 8.72, 17.209], [5.395, 10.186, 21.025], [10.644, 4.972, 22.989], [1.931, 10.074, 18.888], [3.639, 2.526, 23.038], [7.151, 8.764, 19.142], [6.955, 5.536, 15.824], [5.385, 4.936, 21.032], [5.389, 3.679, 22.613], [3.636, 8.809, 19.283], [7.14, 4.972, 22.982], [3.646, 7.415, 17.875], [7.082, 7.333, 17.634], [10.708, 7.32, 17.602], [3.658, 6.082, 19.421], [8.888, 7.462, 21.22], [10.641, 1.094, 21.505], [7.139, 2.532, 23.034], [1.89, 8.929, 22.609], [7.139, 1.097, 21.506], [3.642, 7.78, 23.04], [10.639, 10.223, 22.98], [8.891, 2.213, 21.218], [10.606, 8.849, 18.854], [1.847, 3.39, 17.332], [1.892, 3.678, 22.61], [1.89, 4.934, 21.029], [7.088, 1.47, 13.771], [8.252, 4.093, 15.302], [7.127, 2.316, 15.582], [2.07, 9.905, 14.724], [1.916, 6.187, 17.481], [10.069, 1.273, 14.137], [2.589, 9.573, 13.323], [3.686, 2.296, 15.495], [5.726, 4.91, 16.424], [8.873, 0.945, 17.45], [5.144, 6.005, 17.374], [2.2, 1.467, 14.503], [1.935, 3.083, 12.208], [1.585, 8.992, 15.79], [9.077, 9.127, 15.119], [9.025, 3.535, 17.129], [7.982, 7.839, 14.048], [10.099, 7.814, 12.438]]}, "run_times": ["melt and quench of 2 cells with the learned potential PET-MAD, 64 runs (162 atoms): 2,107 to 5,176 s each on 4 vCPUs (AMD EPYC, Intel Xeon).", "r²SCAN relaxation, 128 runs (162 atoms): 114 to 849 s each on 16 vCPUs (AMD EPYC, Intel Xeon).", "HSE06 single point, 4 runs (162 atoms): 663 to 802 s each on 16 vCPUs (Intel Xeon)."]}